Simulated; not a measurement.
{"material": "amorphous Zr₅₄W₂₈Al₁₈", "nominal_atomic_percent": {"Al": 18.0, "W": 28.0, "Zr": 54.0}, "how_its_cells_were_made": "The learned potential PET-MAD-S 1.6 cooled 6 melts of about 100 atoms (starting temperature 2700 to 3000 K) at 30 to 33 K/ps, with its pressure corrected to DFT's, to 45% of their starting temperature, and then to 300 K in a few ps. VASP, in r²SCAN at one k-point, without spin, then relaxed each glass's atoms and volume at 0 K. So fast a quench leaves more disorder than a real glass has, and the composition may really crystallise or unmix.", "cell": "Number 4 of 6. One cell's values scatter about the glass's.", "atoms_in_the_cell": {"Al": 18, "W": 28, "Zr": 54}, "structure": {"method": "A learned potential's quench, relaxed in r²SCAN by VASP.", "cubic_cell_side_angstrom": 12.571, "positions_angstrom": {"Al": [[6.99, 10.5, 11.77], [11.24, 7.16, 10.77], [3.44, 8.8, 9.01], [9.28, 7.03, 0.52], [9.55, 6.16, 6.15], [8.41, 6.31, 10.49], [11.44, 11.18, 7.26], [6.75, 1.28, 8.33], [0.75, 3.35, 12.25], [8.77, 0.23, 4.38], [4.35, 9.47, 11.57], [0.16, 10.98, 12.33], [2.82, 9.22, 3.33], [7.33, 11.44, 6.15], [3.66, 0.24, 2.13], [7.53, 4.9, 0.03], [2.1, 5.55, 12.45], [0.46, 5.65, 6.86]], "W": [[0.69, 7.78, 8.77], [5.46, 9.0, 4.5], [4.76, 2.71, 2.53], [4.19, 6.72, 3.94], [1.91, 0.43, 12.44], [7.58, 5.97, 7.93], [3.35, 2.57, 0.12], [2.62, 10.57, 0.79], [11.4, 5.58, 4.45], [5.83, 5.25, 2.32], [6.0, 12.36, 3.56], [10.82, 1.37, 2.78], [5.84, 5.41, 10.15], [4.75, 4.8, 12.56], [3.06, 4.12, 10.38], [11.05, 8.98, 0.27], [1.17, 0.71, 7.16], [6.89, 7.71, 2.69], [0.55, 9.13, 1.81], [9.55, 7.91, 8.57], [1.53, 2.13, 2.09], [8.99, 8.82, 11.09], [2.84, 5.21, 5.54], [3.88, 6.85, 10.9], [9.77, 10.46, 5.45], [7.85, 10.22, 3.69], [4.95, 3.96, 4.77], [8.43, 9.44, 1.23]], "Zr": [[10.49, 5.24, 8.62], [12.24, 6.54, 1.07], [7.9, 0.66, 10.84], [2.45, 8.25, 6.12], [5.31, 3.92, 7.65], [5.36, 10.19, 1.87], [10.03, 3.21, 4.84], [0.58, 5.14, 9.98], [8.79, 10.56, 8.7], [7.15, 5.67, 4.83], [11.94, 12.57, 9.68], [2.96, 1.84, 4.71], [4.72, 12.33, 12.05], [6.44, 8.23, 9.4], [10.48, 4.6, 11.95], [8.2, 3.44, 6.99], [1.42, 8.39, 11.48], [10.72, 2.45, 10.12], [5.16, 6.96, 6.69], [1.59, 1.76, 9.95], [11.84, 2.59, 7.41], [6.42, 7.54, 12.44], [1.05, 6.98, 3.8], [0.54, 3.33, 4.75], [7.84, 3.5, 10.03], [11.82, 3.86, 2.15], [3.76, 0.45, 7.72], [2.37, 11.25, 10.25], [0.21, 10.03, 4.66], [4.92, 2.2, 10.26], [3.56, 7.47, 1.26], [3.03, 6.1, 8.38], [9.11, 2.43, 0.76], [11.63, 9.73, 9.77], [4.88, 10.18, 6.93], [11.54, 8.19, 6.53], [10.22, 8.06, 3.4], [9.06, 5.16, 2.53], [5.72, 11.31, 9.3], [2.64, 4.55, 2.56], [9.86, 11.34, 11.92], [5.96, 1.34, 5.66], [0.88, 12.15, 2.57], [1.55, 10.48, 7.56], [7.78, 12.34, 1.5], [10.57, 11.06, 2.56], [11.78, 0.4, 5.07], [3.38, 11.51, 4.82], [11.7, 1.14, 0.26], [9.39, 0.68, 7.42], [6.33, 2.41, 0.39], [7.44, 2.66, 3.39], [7.83, 8.54, 6.23], [2.35, 3.26, 7.51]]}}, "density": {"method": "The volume that VASP's r²SCAN gave after the learned potential's quench.", "known_error": "Against 31 measured amorphous metals it was 3% high on average, and its root-mean-square error in a change was 9%.", "g_per_cm3": 8.83}, "resistivity": {"method": "Calculated by the Kubo–Greenwood formula, in r²SCAN without spin, by our plane-wave PAW DFT code, at 500 eV on a shifted 3×3×3 mesh. The formula's delta function is broadened to a half-width of 0.1 eV at 1/e of its height. The conductivity is averaged over the axes. The structure is VASP's relaxed one, with no thermal motion, so the temperature enters only by the Fermi function. Spin–orbit coupling, localisation beyond the cell, and a real sample's impurities, voids and surfaces are left out.", "known_error": "It narrowly missed our bar on 93 measured amorphous metals with under 40% of Mn, Fe and Co. It was about 10% low on average, and the root-mean-square error of the logarithm was 26% (32% among films), against 53% for one constant. By a split made afterwards, the 71 that are based on transition metals give 21% against 28%, with 83% of clearly different pairs in the right order, where our bar is 85%. All ten that measure over 300 µΩ cm came out at 0.4 to 0.7 of that. Only one of the 93 held nitrogen, and none was a boride or phosphide of an early transition metal.", "cautions": ["Some of these results are doubtful; see the notes after them."], "at_300_k_microohm_cm": 161.0, "at_other_broadenings_microohm_cm": {"0.05 eV": 168.0, "0.2 eV": 157.0, "0.4 eV": 152.0}, "notes_on_the_results": {"cautions": ["In this cell, the program found no broadening at which the conductivity is level at 300 K.", "Among the checked alloys that were calculated at 100 to 200 µΩ cm, one constant did as well as this method (22%), so a small difference from another such alloy may not be real."]}}, "density_of_states": {"method": "Our sums over the same levels, in r²SCAN without spin, by our plane-wave PAW DFT code, each broadened by exp(−x²/s²) with s = 0.15 eV, and counting both spins.", "known_error": "It wasn't checked against measurements. A measured Sommerfeld coefficient is larger than the bare one, by the electrons' coupling to vibrations and spins.", "at_the_fermi_level_per_ev_and_atom": 0.83}, "run_times": ["r²SCAN ground state and Kubo–Greenwood sums in our DFT code (100 atoms): 275 s on 16 vCPUs (AMD EPYC)."]}